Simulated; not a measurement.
{"step": "Ti(CH3CH(CH3)O)4* → Ti(CH3CH(CH3)O)3(CH3C(CH3)O)* + H*", "covered_by": "N(CH3)2*, 6 in the cell, or 3.3 a nm²", "face": "C54-TiSi₂(111)", "about": "Part of a network of reactions for the thermal atomic layer deposition of TiSi2 on itself. The slab was cut from the crystal at rev-vdW-DF2's lattice (a = 4.805, b = 8.267, c = 8.541 Å), and is 6.9 Å thick, with its lowest 42% of atoms held and Si outermost. In rev-vdW-DF2 it had the lowest surface energy of 26 endings of 9 low-index faces that aren't polar, each in its smallest cell, at chemical potentials midway between those of the film's equilibria with its two neighbouring solids. In rev-vdW-DF2's tests of this slab with Cl, CO and an adatom, a finer k-mesh than the energies' moved an energy of adsorption by up to 0.01 eV (1.1%), a wider cell (where the site was the same) by 0.006 eV (0.5%), and more held layers by 0.04 eV (3.5%), where the percentages are of those energies' mean size. The film is taken to be this form of the crystal, though it may grow in another, or be amorphous.", "method": "Plane-wave PAW DFT in our DFT code. rev-vdW-DF2 made the structures and vibrations, from starts that learned potentials proposed, and r²SCAN+rVV10, optB88-vdW and RPBE are single points on those structures. optB88-vdW is close kin to rev-vdW-DF2, so their agreement shows little. RPBE has no dispersion, so it binds large fragments too weakly, to the slab and to each other. A star marks what is adsorbed. Energies are electronic, with no zero-point energy unless they say so. PET-MAD ran with D3 dispersion. The slab is Ti32Si64, with its lowest 40 atoms held, in a cell of 1.82 nm² by 30 Å, with a dipole correction. Its k-mesh is 2×2 shifted for structures and 2×2 shifted for energies, which are extrapolated from a Gaussian smearing of 0.2 eV. Each energy had a search for lower electronic states. rev-vdW-DF2's also tested for a magnet, and the other methods have spin only where it found one. In a bond or a structure the slab's atoms are marked (s) and the layer's (l), and z is from the slab's highest atom under the layer alone. Atoms count as bonded within 1.22 times the sum of their covalent radii plus 0.1 Å, and hollows of different stacking aren't told apart. Wavenumbers are with the slab held still, so by the reduced mass the stretch of a bond to one of its atoms is too low, by up to about half where that atom is much the lighter. The layer is held still too, so the stretch of a heavy atom's bond to one of its light atoms can be several times too low. The layer's copies are spectators, and whatever the equation names is added to them. Every structure has that same count, which stay whole on the slab but are arranged anew, and its energy is taken against the layer alone, as its own search arranged it, which needn't be the lowest way. What is added can squeeze the spectators into the rest of a small cell, which can cost more than on a wide face at this coverage. Only a metal atom that is added, bare or in a complex, may bond to spectators, and not if one of its ligands is their like. Any other bond to one counts as another species, and so as another step. Whether such a layer would form, or last at a process's temperature, isn't tested here. Each reactant and product is at its lowest found, in a cell of its own with the whole layer. But Ti(CH3CH(CH3)O)4* was sought by landing the free molecule, so a lower form may lie behind a barrier. A path may pass through such a form, and the values still count from the given one.", "the_layer_alone_in_rev-vdW-DF2": {"copies_by_their_bonds": {"N to 1 Si and 1 Ti": 5, "N to 1 Si": 1}}, "search": "The learned potential PET-MAD began 18 scans and 40 guesses with the bonds half made, tried tops in 112 further arrangements of the spectators, and refined the lowest. DFT tried 3 of its lowest paths, and a lower one may exist. Moves between sites, of the spectators too, are taken to be faster than the step.", "known_errors": ["Against 15 barriers of small molecules on Ru, Rh, Ir and NiAl, derived from measurements (three are those of functionals that match molecular beams, one of them RPBE), the mean absolute error was 0.41 eV (46% of the mean size) in rev-vdW-DF2, 0.50 (55%) in r²SCAN+rVV10, 0.35 (39%) in optB88-vdW and 0.16 (18%) in RPBE. On average rev-vdW-DF2 put the 7 from the gas 0.56 eV (77%) too low, the 5 splittings on the surface 0.29 eV (31%) too low and the 3 recombinations 0.28 eV (22%) too high. In rev-vdW-DF2, 29 differences between them of over 0.2 eV (0.87 on average) were 58% off, and 86% had the right sign. So rev-vdW-DF2 missed our pass mark (0.2 eV and 25%, with differences under 50% off and 85% right in sign). RPBE met it. Trends between faces are barely tested. No measured case had a halogen, a precursor or a large ligand, or was on Mo or a silicide.", "In all 26 whole reactions that were checked against tabulated enthalpies (of metal halides, carbonyls and RuO₄), all four methods put the way from the gaseous precursor to the film too far uphill, by a mean 1.6 to 1.9 eV a molecule (47% to 57% of the mean size). Their spread doesn't show this error, and how it's shared among the steps is unknown.", "That check is of clean faces. Among spectators only two values were checked, water's binding among O on Ru and CO's barrier to burning among O on Rh (with 0.44 of a layer, against the measured 0.5), and the mean absolute error was 0.18 eV (20% of the mean size) in rev-vdW-DF2, 0.33 (37%) in r²SCAN+rVV10, 0.18 (21%) in optB88-vdW and 0.27 (30%) in RPBE. These are too few for a pass.", "A lower arrangement may exist. A fragment that is no step's reactant has seldom had such a start.", "Of 161 random states and tops on covered faces, a search twice as long from another seed found one lower by over 0.1 eV for 29 (18%), by 1.12 eV at most, and only a higher one for 25. It found one for 1 of the 2 that had none.", "In 14 random cases with no spin in the narrower cells, VASP's r²SCAN+rVV10 gave the saddles' heights over their two ends within 0.008 eV of this program's on average (1.0% of their mean size), and 0.04 eV at worst."], "outcome": "The top is a saddle that was converged on DFT's forces, with a negative curvature along its mode. DFT relaxations from its two sides gave the structures before and after it. Those could stop at 0.05 eV/Å, so either may be a shelf and no true minimum.", "top_above_the_reactants_eV": {"covered": {"rev-vdW-DF2": 1.77, "r²SCAN+rVV10": 1.8, "optB88-vdW": 1.74, "RPBE": 1.75, "range": "0.06 eV, 3% of their mean size (0.06 eV without RPBE)"}, "clean": {"rev-vdW-DF2": 1.15, "r²SCAN+rVV10": 1.21, "optB88-vdW": 1.22, "RPBE": 1.64}}, "top_above_the_free_molecule_eV": {"covered": {"rev-vdW-DF2": 0.91, "r²SCAN+rVV10": 0.91, "optB88-vdW": 0.55, "RPBE": 2.2, "range": "1.65 eV, 144% of their mean size (0.36 eV without RPBE)", "signs": "agree"}, "clean": {"rev-vdW-DF2": -0.77, "r²SCAN+rVV10": -0.87, "optB88-vdW": -0.95, "RPBE": 1.95}}, "rise_of_the_top_from_the_clean_face_eV": {"rev-vdW-DF2": 1.68, "r²SCAN+rVV10": 1.78, "optB88-vdW": 1.49, "RPBE": 0.25, "range": "1.53 eV, 118% of their mean size (0.29 eV without RPBE)", "signs": "agree"}, "rates": {"about": "By transition-state theory, at kT/h over the highest in free energy of the top and the two sides, with no tunnelling, diffusion or count of equivalent paths. Where two fragments meet, a constant is per site, and is to be multiplied by both coverages. The adsorbate's atoms vibrate harmonically on a rigid slab, with imaginary modes and those under 50 cm⁻¹ raised to that, which understates the entropy of what is loosely bound. They leave out the layer's own vibrations and the entropy of its arrangements. The products apart have no energy here, so no rise to them is counted.", "°C": [200, 300, 400], "forward": {"rev-vdW-DF2_zero_point_change_to_the_top_eV": -0.23, "rev-vdW-DF2_prefactor_over_the_top_at_300_°C_per_s": "1.7e+13", "log10_rate_constant_per_s": {"rev-vdW-DF2": [-3.3, -0.3, 1.8], "r²SCAN+rVV10": [-3.6, -0.6, 1.6], "optB88-vdW": [-3.0, -0.1, 2.0], "RPBE": [-3.1, -0.2, 1.9], "range": [0.6, 0.5, 0.4], "range_without_RPBE": [0.6, 0.5, 0.4]}}, "from_the_gas": {"about": "Of an ideal gas that is trapped at every collision, and then either leaves or takes this step, on 15 sites a nm². It assumes a free way to where the path begins, which may be a ready hole in the layer, so the real chance may be orders of magnitude lower.", "collisions_per_site_and_s_at_10_Pa": [4800.0, 4400.0, 4000.0], "log10_chance_per_collision_if_the_way_in_is_free": {"rev-vdW-DF2": [-13.5, -11.9, -10.8], "r²SCAN+rVV10": [-13.5, -11.9, -10.8], "optB88-vdW": [-9.6, -8.7, -8.0], "RPBE": [-27.2, -23.2, -20.4], "range": [17.6, 14.5, 12.4], "range_without_RPBE": [3.9, 3.2, 2.8]}}}, "in_rev-vdW-DF2": {"apart": {"Ti(CH3CH(CH3)O)4*": "it lies clear of the slab"}, "along_the_path": {"before": {"eV_against_the_top_on_the_structures_mesh": -1.8, "parting_C28–H29_Å": 1.11, "bonded": "it lies clear of the slab"}, "top": {"eV_against_the_top_on_the_structures_mesh": 0.0, "parting_C28–H29_Å": 3.32, "bonded": "H to 1 Si"}, "after": {"eV_against_the_top_on_the_structures_mesh": -0.22, "parting_C28–H29_Å": 4.09, "bonded": "H to 1 Si and 1 Ti"}}, "at_the_top": {"bonds_to_the_slab_Å": {"H29–Si(s)": [1.56]}, "own_bonds_Å": {"C2–C6": 1.53, "C6–C8": 1.53, "Ti1–O12": 1.82, "C6–O12": 1.42, "C13–C17": 1.52, "C17–C19": 1.52, "Ti1–O23": 1.81, "C17–O23": 1.42, "C24–C28": 1.49, "C28–C30": 1.49, "Ti1–O34": 1.88, "C28–O34": 1.3, "C35–C39": 1.53, "C39–C41": 1.52, "Ti1–O45": 1.83, "C39–O45": 1.42}, "bader_charge_e": -0.57, "bader_charges_e": {"Ti1": 2.11, "C2": 0.02, "C6": 0.54, "C8": 0.02, "O12": -1.1, "C13": 0.03, "C17": 0.55, "C19": 0.02, "O23": -1.13, "C24": -0.01, "C28": 0.66, "C30": 0.01, "O34": -1.18, "C35": 0.03, "C39": 0.54, "C41": 0.03, "O45": -1.11}, "work_function_eV": {"the_layer_alone": 3.26, "with_it": 3.0}, "moment_of_the_cell_μB": 0.84, "wavenumbers_cm-1": "407i 28 32 35 38 42 45 48 52 56 64 67 72 77 79 82 84 86 107 117 141 141 158 163 198 204 223 226 237 257 268 269 292 317 330 336 355 408 412 424 438 454 462 482 532 568 595 597 620 801 833 840 848 897 899 901 903 911 913 918 928 966 979 998 1003 1009 1102 1112 1114 1115 1118 1124 1147 1148 1149 1247 1309 1312 1314 1314 1315 1318 1321 1340 1341 1343 1345 1350 1358 1360 1363 1397 1408 1412 1424 1426 1430 1431 1432 1435 1438 1438 1438 1443 1453 1453 1456 1757 2820 2853 2860 2862 2885 2888 2920 2931 2937 2937 2942 2944 2946 2997 3003 3006 3007 3008 3012 3012 3013 3013 3015 3017 3020 3023 3026", "to_the_nearest_spectators_Å": ["H29–H(l) 2.11", "H38–H(l) 2.36", "H33–H(l) 2.52"], "structure_Å": "Ti1 0.00 0.00 5.27; C2 -0.15 2.68 7.72; H3 -0.54 3.02 6.74; H4 0.95 2.73 7.70; H5 -0.52 3.37 8.49; C6 -0.62 1.26 8.00; H7 -0.24 0.95 8.99; C8 -2.14 1.13 7.98; H9 -2.44 0.09 8.17; H10 -2.53 1.43 6.99; H11 -2.59 1.77 8.74; O12 -0.04 0.36 7.05; C13 3.36 -1.28 6.30; H14 3.48 -0.29 6.77; H15 4.31 -1.83 6.37; H16 2.60 -1.84 6.87; C17 2.93 -1.12 4.85; H18 2.79 -2.12 4.40; C19 3.95 -0.35 4.02; H20 4.91 -0.90 4.00; H21 4.13 0.64 4.46; H22 3.61 -0.22 2.99; O23 1.68 -0.45 4.79; C24 1.01 2.92 3.20; H25 1.36 3.90 3.57; H26 1.03 2.98 2.09; H27 1.73 2.15 3.52; C28 -0.36 2.62 3.68; H29 -2.07 1.74 0.98; C30 -1.47 3.59 3.48; H31 -2.44 3.11 3.67; H32 -1.37 4.46 4.16; H33 -1.45 3.99 2.45; O34 -0.60 1.53 4.37; C35 -1.09 -3.72 5.34; H36 -1.47 -4.56 5.94; H37 0.00 -3.66 5.48; H38 -1.29 -3.92 4.28; C39 -1.76 -2.41 5.77; H40 -1.53 -2.23 6.84; C41 -3.27 -2.44 5.58; H42 -3.72 -3.25 6.17; H43 -3.71 -1.48 5.90; H44 -3.52 -2.59 4.52; O45 -1.22 -1.34 5.01; Si(s) -1.34 2.60 -0.10; H(l) -3.88 1.60 2.05; H(l) -2.48 -3.63 2.26; H(l) -3.63 5.23 2.22"}}, "notes": ["Ti(CH3CH(CH3)O)4* is bound differently on the clean face (Ti to 2 Si and 1 Ti; O to 1 Si (×2)), so the two faces' values are of unlike states.", "The two faces' tops are bound in unlike ways, so their difference includes a change of path.", "In RPBE the reactant lies above the free molecule at this structure, so barriers and rates from that state mean little there."], "run_times": ["a search for a fragment's layers with the learned potential PET-MAD (222 atoms): 10,465 s on 16 vCPUs (Intel Xeon).", "anneals by molecular dynamics, and relaxations with a learned potential, and not DFT (150 atoms): 163 s on one shared H100.", "relaxations with a learned potential, and not DFT (150 atoms): 2 s on one shared H100.", "rev-vdW-DF2 relaxation of a slab in our DFT code, 4 runs (150 atoms): 126 to 309 s each on 16 vCPUs (AMD EPYC, Intel Xeon).", "rev-vdW-DF2 single point on a slab in our DFT code, with a search for lower electronic states, 4 runs (150 to 195 atoms): 87 to 652 s each on 16 vCPUs (AMD EPYC, Intel Xeon).", "a search for a fragment's poses with the learned potential PET-MAD (141 atoms): 2,427 s on 16 vCPUs (Intel Xeon).", "a search for a step's saddles with the learned potential PET-MAD, 2 runs (141 to 195 atoms): 4,389 to 6,172 s each on 16 vCPUs (AMD EPYC, Intel Xeon).", "a search for a fragment's poses among spectators with the learned potential PET-MAD (195 atoms): 1,941 s on 16 vCPUs (Intel Xeon).", "rev-vdW-DF2 search for a saddle and its ends in our DFT code, with the learned potential PET-MAD choosing the steps (195 atoms): 19,767 s on 16 vCPUs (Intel Xeon).", "r²SCAN+rVV10 single point on a slab in our DFT code, with a search for lower electronic states, 2 runs (150 to 195 atoms): 143 to 376 s each on 16 vCPUs (AMD EPYC, Intel Xeon).", "optB88-vdW single point on a slab in our DFT code, with a search for lower electronic states, 2 runs (150 to 195 atoms): 191 to 330 s each on 16 vCPUs (Intel Xeon).", "RPBE single point on a slab in our DFT code, with a search for lower electronic states, 2 runs (150 to 195 atoms): 43 to 226 s each on 16 vCPUs (AMD EPYC, Intel Xeon).", "rev-vdW-DF2 force constants of an adsorbate by finite differences in our DFT code, 8 runs (195 atoms): 1,422 to 7,941 s each on 16 vCPUs (AMD EPYC, Intel Xeon)."]}